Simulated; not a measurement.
{"formula": "Ga7AlSb8", "space_group": "F-43m", "property": "Raman spectrum", "method": {"name": "harmonic modes at Γ, from force constants by displacements in r²SCAN+rVV10, and Born charges and Raman tensors by perturbation theory in r²SCAN, with Placzek's formula for a powder's areas at 532 nm and 300 K, off resonance", "program": "The DFT code, with our own scripts for the modes, their symmetries and their areas", "known_error": "In our tests on 40 insulators, half of 110 measured Raman lines were met within 1.4%, and nine in ten within 7%."}, "notes": ["Strongest means of largest area. Widths aren't calculated, and a narrow line may stand taller.", "Only a few kinds of bond are examined in naming a mode's motion, so it may also stretch others.", "Polar modes are given at their transverse frequencies, with only the Raman area that is scattered within about 15 cm⁻¹ of those. Their longitudinal and oblique waves scatter at other frequencies, and are left out of the lines, the total and the shares.", "The values leave out spin–orbit coupling.", "The remaining notes are on the crystal's structure and ground state.", "Without spin–orbit coupling, a narrow gap in r²SCAN+rVV10 of a compound of Sb, Te, Hg or Tl can be too wide as well as too narrow.", "With spin–orbit coupling a gap in r²SCAN+rVV10 is usually too narrow, so it needn't be nearer the real one than the gap without."], "caution": "Some of these results are doubtful; see the notes after them.", "values": {"lines_allowed_by_symmetry": 14, "strongest_line_cm-1": null, "strongest_line_percent_of_area": null, "strongest_line_efficiency_1e-9_per_cm_per_sr": null, "total_efficiency_1e-9_per_cm_per_sr": null, "lines": [{"frequency_cm-1": 45, "symmetry": "E", "area_percent_of_strongest": null, "kinetic_energy_and_motion": "Sb 62%, Ga 38%"}, {"frequency_cm-1": 46, "symmetry": "T2", "area_percent_of_strongest": null, "kinetic_energy_and_motion": "Sb 66%, Ga 30%"}, {"frequency_cm-1": 60, "symmetry": "T2", "area_percent_of_strongest": null, "kinetic_energy_and_motion": "Sb 66%, Ga 28%"}, {"frequency_cm-1": 156, "symmetry": "T2", "area_percent_of_strongest": null, "kinetic_energy_and_motion": "Sb 94%"}, {"frequency_cm-1": 157, "symmetry": "A1", "area_percent_of_strongest": null, "kinetic_energy_and_motion": "Sb 92%"}, {"frequency_cm-1": 161, "symmetry": "E", "area_percent_of_strongest": null, "kinetic_energy_and_motion": "Sb 100%"}, {"frequency_cm-1": 163, "symmetry": "A1", "area_percent_of_strongest": null, "kinetic_energy_and_motion": "Sb 99%"}, {"frequency_cm-1": 202, "symmetry": "A1", "area_percent_of_strongest": null, "kinetic_energy_and_motion": "Ga 91%; stretches Ga–Sb"}, {"frequency_cm-1": 204, "symmetry": "T2", "area_percent_of_strongest": null, "kinetic_energy_and_motion": "Ga 88%; stretches Ga–Sb"}, {"frequency_cm-1": 209, "symmetry": "T2", "area_percent_of_strongest": null, "kinetic_energy_and_motion": "Ga 78%, Sb 22%; stretches Ga–Sb"}, {"frequency_cm-1": 214, "symmetry": "T2", "area_percent_of_strongest": null, "kinetic_energy_and_motion": "Ga 72%, Sb 28%; stretches Ga–Sb"}, {"frequency_cm-1": 217, "symmetry": "E", "area_percent_of_strongest": null, "kinetic_energy_and_motion": "Ga 62%, Sb 38%; stretches Ga–Sb"}, {"frequency_cm-1": 224, "symmetry": "T2", "area_percent_of_strongest": null, "kinetic_energy_and_motion": "Ga 64%, Sb 36%; stretches Ga–Sb"}, {"frequency_cm-1": 322, "symmetry": "T2", "area_percent_of_strongest": null, "kinetic_energy_and_motion": "Al 87%; stretches Al–Sb"}], "optical_modes_by_where_symmetry_allows_them": {"Raman": "3A1 + 3E", "Raman and infrared": "8T2", "neither Raman nor infrared": "4T1"}, "mean_electronic_permittivity": 14.43}, "structure": {"cell": {"a": 12.222}, "sites": [["Ga", "4a", 0, 0, 0], ["Ga", "24g", 0.0002, 0.25, 0.25], ["Al", "4b", 0.5, 0.5, 0.5], ["Sb", "16e", 0.3746, 0.3746, 0.3746], ["Sb", "16e", 0.875, 0.875, 0.875]], "relaxed_in": "r²SCAN+rVV10", "starting_structure": "an ordered model of a disordered alloy, made by putting other elements into a structure from the Materials Project or the Crystallography Open Database and relaxing it with the learned potential PET-OMat"}, "ground_state": {"method": "r²SCAN+rVV10", "program": "dft", "energy_above_hull_meV_per_atom": 1, "magnetic_order": "none"}, "notes_on_the_results": {"notes": ["In r²SCAN+rVV10 the least direct gap is only 0.58 eV, under our limit of 0.7 eV, below which a response of third order depends strongly on the gap, and may not be converged. So the lines' areas are unsettled, and nothing that rests on them counts as a value.", "Its lines under 50 cm⁻¹ aren't counted among the strongest, in the shares or in the efficiencies. They lie close to the laser's own line, and their areas go nearly as the inverse square of an unsure frequency. As calculated, and in percent of the strongest line above 50 cm⁻¹, those areas are under 1 at 45 and under 1 at 46 cm⁻¹.", "By the unsettled areas, the line of largest area above 50 cm⁻¹, at 224 cm⁻¹ and of symmetry T2, has an efficiency of 27970 × 10⁻⁹ per cm and steradian, and 89% of the area of all the transverse lines above 50 cm⁻¹. Together, they have 31551 × 10⁻⁹ per cm and steradian.", "With a least direct gap of only 0.58 eV in r²SCAN+rVV10, the Raman strengths are rough, and in our test a gap of 1.2 eV gave ZnO the wrong strongest line. They grow fast as a gap narrows, so any error in the gap shows in them, and a laser of 2.33 eV that is near the real gap, or above it, gives other strengths, by resonance.", "A separate calculation of its harmonic spectrum, by frozen waves, found no imaginary mode at its own wavevectors."]}, "run_times": {"this_property": ["r²SCAN+rVV10 finite-difference Γ-point phonons with their ground state (16 atoms, 5×5×5 k-mesh): 2.2 min on 16 vCPUs (AMD EPYC).", "r²SCAN DFPT permittivity and Born charges with their ground state (16 atoms, 5×5×5 k-mesh, further k-points of its own for the field's response): 93 s on 16 vCPUs (AMD EPYC).", "r²SCAN DFPT Raman tensors and χ⁽²⁾ with their ground state (16 atoms, 3×3×3 k-mesh, 5×5×5 k-mesh for the density and further k-points of its own for the field's response): 9.6 min on 16 vCPUs (AMD EPYC).", "Together these used 3.5 vCPU-hours."]}}